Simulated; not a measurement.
{"formula": "Ti2Rh2SbAs", "space_group": "Pm", "property": "point defect", "of": {"defect": "N on As's site", "site": ["As", "1a", 0.2455, 0, 0.2447]}, "method": {"name": "r²SCAN supercell at one k-point, searched from several starting structures in PBEsol, corrected for its size, and set against HSE06's band edges", "program": "VASP 6.6.1, with our DFT code for the band edges and the permittivity, and pydefect 0.10.1 for the correction"}, "notes": ["N₂ is taken as no richer than at 1000 K and 1 bar, and all else is at 0 K."], "caution": "Some of these results are doubtful; see the notes after them.", "structure": {"cell": {"a": 10.365, "b": 4.228, "c": 10.377, "beta": 109.5}, "sites": [["Ti", "1a", 0, 0, 0], ["Ti", "1a", 0.242, 0, 0.7521], ["Ti", "1a", 0.4932, 0, 0.4865], ["Ti", "1a", 0.7484, 0, 0.2462], ["Ti", "1b", 0.1203, 0.5, 0.363], ["Ti", "1b", 0.3678, 0.5, 0.1224], ["Ti", "1b", 0.6268, 0.5, 0.8768], ["Ti", "1b", 0.8684, 0.5, 0.6208], ["Rh", "1a", 0.2417, 0, 0.9986], ["Rh", "1a", 0.4967, 0, 0.7472], ["Rh", "1a", 0.7386, 0, 0.4892], ["Rh", "1a", 0.9984, 0, 0.2416], ["Rh", "1b", 0.1186, 0.5, 0.6287], ["Rh", "1b", 0.3684, 0.5, 0.3623], ["Rh", "1b", 0.6286, 0.5, 0.1279], ["Rh", "1b", 0.8779, 0.5, 0.8781], ["Sb", "1a", 0.4963, 0, 0.9988], ["Sb", "1a", 0.7474, 0, 0.7461], ["Sb", "1a", 0.9955, 0, 0.4949], ["Sb", "1b", 0.3691, 0.5, 0.6189], ["As", "1a", 0.2455, 0, 0.2447], ["As", "1b", 0.1212, 0.5, 0.8745], ["As", "1b", 0.6196, 0.5, 0.3692], ["As", "1b", 0.8733, 0.5, 0.1222]], "relaxed_in": "r²SCAN", "starting_structure": "a calculated one from the Open Quantum Materials Database"}, "values": {"host_band_gap_eV": 1.5, "stable_charges": [0, -1, -2, -3, -4], "transition_levels": [{"charges": "0/-1", "above_valence_band_eV": 0.31, "below_conduction_band_eV": 1.19}, {"charges": "-1/-2", "above_valence_band_eV": 0.8, "below_conduction_band_eV": 0.7}, {"charges": "-2/-3", "above_valence_band_eV": 0.93, "below_conduction_band_eV": 0.56}, {"charges": "-3/-4", "above_valence_band_eV": 1.15, "below_conduction_band_eV": 0.35}], "formation_energy_with_fermi_level_at_valence_band_top_eV": {"+2": 6.09, "+1": 5.99, "0": 5.83, "-1": 6.14, "-2": 6.93, "-3": 7.87, "-4": 9.02}, "formation_energy_with_fermi_level_in_mid_gap_eV": 5.39, "growth_for_these_energies": {"favours_the_defect": "most", "chemical_potentials_from_elements_at_0_K_eV": {"N": -2.11, "As": -0.83}, "in_equilibrium_with": ["the phases into which the crystal would decompose, in its place", "solid TiRhAs from OQMD", "solid TiRhSb (structure by analogy)", "solid TiN from the Materials Project", "solid RhSb from the Materials Project", "solid Ti₂Rh₅Sb from Alexandria"]}, "unpaired_electrons": {"0": 0, "-1": 1, "-2": null, "-3": 1, "-4": 0}, "capture_of_a_carrier": {"charge_before": -2, "captures": "hole", "zero_phonon_line_eV": 0.8, "relaxation_energy_eV": 0.16, "mean_phonon_energy_meV": 22, "huang_rhys_factor": 6.9, "classical_barrier_to_nonradiative_capture_eV": 0.66, "emission_peak_if_radiative_eV": 0.64, "emission_width_at_300_K_eV": 0.22}}, "ground_state": {"method": "r²SCAN", "program": "our DFT code", "energy_above_hull_meV_per_atom": 18, "magnetic_order": "none"}, "notes_on_the_results": {"notes": ["Charges from +2 to −4 were calculated, in a supercell of 72 atoms whose images lie 10.4 Å apart. There, at one mean-value k-point, away from Γ, VASP relaxed 32 defect structures with PBEsol, and then, with r²SCAN, the best at each charge that the defect held. A relaxation stops, often at its first step in the second functional, once it is predicted to gain under 4 meV more in the first or 8 meV in the second, and that gain is counted. One that runs out of steps may have up to 50 meV left. The size correction (after Kumagai and Oba) uses a static permittivity of 25 to 26 by axis. Of three sites it is on the one that is lowest at a charge of 0, by 0.11 and 0.12 eV in PBEsol. Its other charges were started only there, and on another site its levels may differ. Of the four sites that As has, only three were calculated.", "Aligned by the mean electrostatic potential, HSE06's valence-band top lies 0.22 eV below r²SCAN's, and its conduction-band bottom 0.33 eV above r²SCAN's, whose gap is 0.95 eV with the supercell's settings. These values leave out spin–orbit coupling, which narrows the ground state's gap by 0.04 eV. Unless it is said below, a deep level stays put while those edges move, so its depth changes by that edge's shift.", "No positive state was found to be stable in the gap (though the crossing (+1/0) lies only 0.15 eV inside the valence band).", "At a charge of 0, it has 4 Rh at 2.43 to 2.51 Å and 6 Ti at 2.85 to 2.91 Å, where As had 4 Rh at 2.55 Å and 6 Ti at 2.93 to 2.96 Å. At a charge of −1, with one unpaired electron and 78% of the atoms' spin on four Ti, it has 3 Ti at 1.91 to 2.61 Å and 2 Rh at 2.29 to 2.44 Å, where As had 4 Rh at 2.55 Å and 6 Ti at 2.93 to 2.96 Å (of which 3 Ti are now 3.70 to 4.03 Å away and 2 Rh are now 2.85 to 3.82 Å away), and lies 1.2 Å off the site. At a charge of −2, it has 3 Ti at 1.87 to 2.52 Å and 2 Rh at 2.21 to 2.51 Å, where As had 4 Rh at 2.55 Å and 6 Ti at 2.93 to 2.96 Å (of which 3 Ti are now 3.66 to 4.17 Å away and 2 Rh are now 3.01 to 3.86 Å away), and lies 1.3 Å off the site, and one Ti atom has moved 0.8 Å towards the defect's site. At a charge of −3, with one unpaired electron and 72% of the atoms' spin on four Ti, it has 3 Ti at 1.88 to 2.50 Å and 2 Rh at 2.22 to 2.48 Å, where As had 4 Rh at 2.55 Å and 6 Ti at 2.93 to 2.96 Å (of which 3 Ti are now 3.67 to 4.11 Å away and 2 Rh are now 3.08 to 3.90 Å away), and lies 1.3 Å off the site, and one Ti atom has moved 0.8 Å towards the defect's site. At a charge of −4, it has 3 Ti at 1.95 to 2.26 Å and 2 Rh at 2.33 Å, where As had 4 Rh at 2.55 Å and 6 Ti at 2.93 to 2.96 Å (of which 3 Ti are now 3.74 to 4.06 Å away and 2 Rh are now 3.13 to 3.96 Å away), and lies 1.4 Å off the site, and one Ti atom has moved 0.7 Å towards the defect's site.", "At a charge of +2 it or the atoms near it can rearrange, but the best such structure that was found misses being stable by 0.26 eV where it comes nearest: it has 3 Rh at 2.21 to 2.31 Å and 3 Ti at 2.45 to 2.68 Å, where As had 4 Rh at 2.55 Å and 6 Ti at 2.93 to 2.96 Å (of which 3 Ti are now 3.44 to 3.52 Å away and 1 Rh is now 3.34 Å away), and lies 0.7 Å off the site.", "These energies put the crystal 18 meV per atom above its competing phases of other formulas, which is within the functional's error, so it is taken as level with them, which narrows the chemical potentials' range or fixes them.", "At a charge of −2 the defect can capture a hole from the valence-band top, which frees 0.80 eV. The atoms then move, by 2.1 amu^½ Å in mass-weighted distance, and give 0.16 eV to phonons, so the emission peaks at 0.64 eV. Of that relaxation, 0.02 eV is the correction for the cell's size, mostly for the ions' polarisation beyond it. The motion and its forces are only those within the cell. By the forces that set off that motion, the phonons' mean energy is 22 meV, and so the Huang–Rhys factor is 6.9. That makes the band 0.14 eV wide at half its height in the cold, and 0.22 eV at 300 K. The two states' parabolas cross 0.66 eV up, which is the classical barrier to capture without light. Any error in HSE06's gap passes into these energies. Stiff modes rule the phonons' mean energy, so the Huang–Rhys factor is a lower bound. In our tests in GaN, this method's emission peaks were 0.15 to 0.9 eV too low.", "The spin isn't settled, since with two unpaired electrons the charge of −2 lies only about 0.02 eV higher than with none.", "The charges −2 and −3 are stable by 0.11 eV at most, which is within this method's error, so they may not all be stable. Each charge's spin was chosen at a k-point that splits degenerate levels, and in PBEsol unless another came close there, so a higher one may be the true one. An electron that might trap itself beside it wasn't sought. Only the nearest neighbours are listed, so longer bonds may be left out.", "The remaining notes are on the crystal's structure and ground state.", "Without spin–orbit coupling, a narrow gap in r²SCAN of a compound of Sb, Te, Hg or Tl can be too wide as well as too narrow."], "on_the_method": {"known_error": "This sort of defect wasn't checked systematically, but donors' levels deeper than 0.1 eV were 0.4 eV from measured ones on average, and anion vacancies' 0.6 eV; formation energies were 0.5 eV off for Schottky and Frenkel pairs, nearly all in halides, and a like calculation of neutral oxygen vacancies was 0.8 eV off."}}, "run_times": {"this_property": ["Our DFT code, r²SCAN single point (24 atoms, 24 k-points): 48 s on 4 vCPUs (Intel Xeon).", "Our DFT code, HSE06 single point with band energies (24 atoms, 48 k-points, bands at 3 k-points): 10 min on 32 vCPUs (Intel Xeon).", "Our DFT code, r²SCAN single point with band energies (24 atoms, 48 k-points, bands at 4 k-points): 10 s on 16 vCPUs (AMD EPYC).", "Our DFT code, r²SCAN DFPT Γ-point phonons, permittivity and Born charges with their ground state (24 atoms, 60 k-points, further k-points of its own for the field's response): 14 min on 16 vCPUs (Intel Xeon).", "pydefect, finite-size charge corrections, 35 runs: 2 to 3 s each on 4 vCPUs, summing to 77 s.", "Its runs, timed or not, include those on the perfect crystal, and any on an element, but not those behind its hull of competing phases."]}}